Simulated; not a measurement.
{"material": "amorphous Sb₄₃Ge₂₂Te₃₅", "nominal_atomic_percent": {"Ge": 22.0, "Sb": 43.0, "Te": 35.0}, "how_its_cells_were_made": "A learned potential (a NEP) cooled 6 melts of about 100 atoms (starting temperature 1200 K) at 0.7 to 2.1 K/ps, under 0.3 GPa, and another, PET-MAD, annealed them. VASP, in r²SCAN+rVV10 without spin, then relaxed each glass's atoms and volume at 0 K. The melts were cooled under a load, which was chosen to bring six trial glasses near their measured densities. So fast a quench leaves more disorder than a real glass has, and the composition may really crystallise or unmix.", "cell": "Number 4 of 6. One cell's values scatter about the glass's.", "atoms_in_the_cell": {"Ge": 22, "Sb": 44, "Te": 36}, "structure": {"method": "A learned potential's quench, last relaxed in r²SCAN+rVV10 by our DFT code.", "cubic_cell_side_angstrom": 14.868, "positions_angstrom": {"Ge": [[11.28, 12.78, 2.49], [9.17, 9.93, 13.5], [1.29, 4.19, 3.07], [14.38, 2.49, 2.67], [3.96, 8.82, 9.65], [12.56, 4.56, 5.74], [8.08, 5.29, 2.37], [5.29, 11.08, 6.58], [3.72, 1.8, 11.67], [12.54, 12.68, 10.9], [13.26, 10.13, 12.11], [2.9, 10.25, 6.16], [9.92, 14.06, 4.13], [5.84, 1.91, 8.32], [1.18, 4.52, 14.13], [9.9, 13.67, 14.04], [14.38, 8.11, 13.26], [11.07, 1.08, 5.21], [12.26, 2.84, 3.94], [3.67, 12.36, 3.15], [9.23, 2.35, 6.25], [7.79, 3.63, 4.59]], "Sb": [[0.99, 0.66, 14.53], [4.79, 9.45, 0.35], [13.9, 13.29, 14.68], [14.69, 9.91, 9.29], [6.2, 2.54, 10.93], [12.95, 0.2, 6.95], [12.7, 2.33, 8.87], [11.55, 12.37, 8.17], [1.39, 0.56, 2.54], [10.38, 1.21, 10.22], [12.77, 7.0, 4.6], [8.03, 0.92, 3.19], [10.77, 5.78, 13.09], [14.75, 3.99, 7.19], [14.75, 1.43, 10.8], [11.21, 8.65, 11.15], [7.84, 0.34, 7.41], [9.3, 12.38, 6.17], [10.36, 3.27, 14.59], [13.56, 10.86, 6.75], [6.83, 8.8, 2.34], [0.87, 6.18, 11.89], [12.18, 6.77, 9.23], [0.39, 7.79, 5.78], [6.05, 6.48, 6.69], [0.42, 12.25, 2.17], [6.0, 0.19, 5.12], [14.79, 9.49, 2.47], [5.81, 12.45, 0.66], [6.09, 0.44, 1.09], [9.79, 10.27, 9.29], [0.16, 7.15, 8.65], [2.26, 2.61, 9.58], [10.46, 4.43, 7.45], [12.03, 9.0, 1.73], [6.7, 9.43, 9.54], [0.83, 11.66, 13.1], [1.33, 9.36, 14.81], [6.31, 12.85, 12.65], [11.52, 8.77, 6.54], [4.57, 6.58, 14.62], [5.34, 5.28, 10.99], [3.77, 13.93, 11.62], [7.11, 6.3, 13.23]], "Te": [[11.96, 10.84, 14.42], [0.17, 13.69, 9.92], [2.96, 8.38, 12.02], [7.55, 3.76, 0.18], [13.92, 3.02, 0.05], [1.63, 6.1, 1.36], [3.57, 0.51, 8.27], [6.6, 9.26, 12.63], [5.46, 6.24, 2.5], [13.47, 13.47, 3.92], [3.45, 3.08, 13.98], [8.97, 6.09, 5.6], [7.66, 0.38, 13.55], [12.94, 4.89, 11.43], [5.49, 3.42, 6.13], [10.99, 4.44, 2.32], [6.03, 12.23, 8.88], [11.99, 0.12, 12.3], [2.23, 12.72, 5.42], [8.92, 7.57, 0.77], [3.34, 2.6, 2.92], [2.96, 13.34, 14.28], [3.43, 6.78, 8.15], [9.39, 3.54, 11.37], [9.55, 12.07, 11.49], [10.36, 10.33, 4.44], [8.57, 11.63, 0.77], [7.36, 6.16, 9.2], [7.15, 9.2, 6.6], [6.31, 12.29, 4.42], [0.41, 1.53, 5.9], [2.49, 10.92, 8.85], [1.87, 5.36, 5.37], [11.01, 0.28, 1.12], [12.87, 6.77, 0.12], [3.65, 9.64, 3.13]]}}, "density": {"method": "The volume that VASP's r²SCAN+rVV10 gave after the learned potential's quench.", "known_error": "It was about 4% under the measured density in 32 chalcogenide glasses and films.", "g_per_cm3": 5.83}, "thermal_conductivity": {"method": "Calculated by the harmonic theory of Allen and Feldman, in r²SCAN+rVV10 without spin, by our plane-wave PAW DFT code. That relaxed the cell's atoms again at its volume, to 0.003 eV/Å, and found its force constants by perturbation theory, at 300 eV and Γ. They were interpolated to 4×4×4 wavevectors. The long-ranged forces of the Born charges are left out in this cell, where the filled and empty levels at that k-point, which may be a defect's, lie within 0.5 eV, and the levels there are smeared by 0.05 eV. A mode's diffusivity sums its couplings to the others by the heat flux, and we gave that sum's delta function a Gaussian's standard deviation of 0.3 meV, which is four spacings of the lower half of the modes. The modes have Bose–Einstein statistics, and the structure is frozen at every temperature. Anharmonicity, the long free paths of sound waves, any electrons' heat and a film's interfaces are left out.", "known_error": "It usually reads low, and it failed its check on changes. For about 35 chalcogenide glasses and films at room temperature, it gave a median of about 0.75 of the measured value, and 0.6 to 1.15 for eight in ten. Most bulk selenides read about 0.7, as did Ge₂Sb₂Te₅, the best-measured film, while one laboratory's films and two Te-rich glasses mostly read high. It followed the changes among bulk Ge–Ga–Se glasses, but among like tellurides it did worse than assuming none. Other temperatures are unchecked, and many such glasses soften or crystallise below 600 K.", "cautions": ["Some of these results are doubtful; see the notes after them."], "at_300_k_w_per_m_k": 0.159, "along_x_y_and_z_at_300_k_w_per_m_k": [0.142, 0.165, 0.171], "by_temperature_w_per_m_k": {"100 K": 0.149, "150 K": 0.155, "200 K": 0.158, "250 K": 0.159, "300 K": 0.159, "400 K": 0.16, "500 K": 0.16, "600 K": 0.161}, "notes_on_the_results": {"cautions": ["In this cell, some interpolated modes away from Γ are imaginary, and are left out."]}}, "notes_on_the_results": {"remarks": ["2 of the 6 melts showed Bragg peaks at first, and ended amorphous only when cooled again, faster."]}, "run_times": ["r²SCAN+rVV10 relaxation, perturbation theory and Allen–Feldman sums in our DFT code (102 atoms): 2,904 s on 16 vCPUs (AMD EPYC)."]}